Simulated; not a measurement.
{"material": "Nb₃Ga₂ on InGaAs₂(001)", "family": "metallic compounds on III–V and II–VI semiconductors", "design": {"semiconductor": "InGaAs2", "face": "(001)", "contact": "Nb3Ga2"}, "name": "Nb₃Ga₂ on InGaAs₂(001)", "semiconductor": "InGaAs2", "semiconductor_face": "(001)", "contact": "Nb3Ga2", "contact_structure": "relaxed from COD 1523839", "contact_space_group": "P4/mbm", "spin": "none, so any magnetic order is left out", "terminating_element": null, "segregated_element": null, "method": "Periodic cells of alternating semiconductor and contact, each with two interfaces and its own orientation of the contact, which takes the strain. The learned potential PET-MAD chose each cell's endings and arrangement. Our DFT code then relaxed all but the semiconductor's middle in r²SCAN (with that build's own PAW datasets, at 480 eV). That build's own runs of the bulk crystals set its energies and levels against tables of the crystals' lattices, energies of formation and HSE06 band edges. Those tables and the comparison with measurements were made beforehand, with older builds of our DFT code. A barrier joins r²SCAN's Fermi level to the bulk's HSE06 band edges through the electrostatic potential in that middle, with spin–orbit coupling in the valence edge. It and the interface energy are means of the cell's two interfaces. The interface energy is against the bulk semiconductor and the strained contact, whose strain energy is the learned potential's, at the chemical potentials given, which are in the middle of any range that is left free, and against the pure element for any added atoms. That with no reservoir has each cell at the potentials that favour it least, of those that the two crystals allow with the difference between the two mixed elements held as given. A relaxation has settled once its forces are under 0.12 eV/Å and the next step promises under 0.03 eV, or once they are under 0.35 eV/Å and two steps have gained under 0.03 eV.", "check_against_measurements": {"summary": "This method failed its comparison with measurements on such contacts. Against 47 published barriers of cleanly laid contacts on III–V crystals, nearly all pure metals and two on an antimony-covered face, it was 0.30 eV off (root mean square), and 0.19 eV too low on average. The difference between two contacts on one crystal was 0.22 eV off, which is worse than the 0.17 eV of predicting none, though the difference between two semiconductors under one metal did beat that. These compounds, the ordered alloys and interface energies are unchecked. So these values are this method's, and aren't known to be a real contact's.", "properties": {}}, "notes": ["with one cell, the barrier is that of the arrangement found, and another search could give a different one", "arsenic's chemical potential is against its layers as r²SCAN relaxed them, which lie much further apart than in grey arsenic", "every interface is clean and at 0 K; the search lets the outer 3 to 4 Å of each crystal mix, which for a reactive metal can take up most or all of the contact, as that may be only 11 Å thick", "the search is short and can miss the lowest arrangement, and the barriers have no image lowering or band bending", "the k-mesh is shifted to leave out the zone's centre, so states at a band's very edge aren't sampled; a negative barrier means that the Fermi level lies in the band, and its size is rough", "VASP supplied the band edges' small steps from the k-mesh to the true extrema, and the spin–orbit shift", "the two mixed elements' chemical potentials differ as the energies of formation of InAs and GaAs do, or as nearly as the contact allows", "InGaAs₂ is an ordered crystal, which stands for the alloy with equal parts"], "caution": "Some of these results are doubtful; see the notes after them.", "electron_barrier_eV": -0.01, "hole_barrier_eV": 0.53, "hse06_band_gap_eV": 0.52, "interface_energy_J_per_m2": 0.61, "interface_energy_with_no_reservoir_J_per_m2": 0.81, "values_are": "means over the cells", "cells_without_a_result": 0, "barrier_standard_error_eV": 0.14, "barrier_standard_error_is": "from the 0.14 eV by which such a contact's cells usually scatter", "chemical_potentials_against_the_elements_eV": {"In": -0.36, "Ga": -0.49, "As": -0.36, "Nb": -0.42}, "cells": [{"contact_face": "(001)", "contact_strains_percent": [-4.9, -4.9], "area_angstrom2": 86.3, "formula": "As40Ga52In20Nb57", "electron_barrier_eV": -0.01, "hole_barrier_eV": 0.53, "interface_energy_J_per_m2": 0.61, "depth_of_the_deepest_atom_whose_bonding_differs_from_the_bulks_angstrom": 4.6, "k_mesh": [4, 4, 1], "largest_force_eV_per_angstrom": 0.086, "relaxation_settled": true, "thickest_mixed_layer_angstrom": 0.9, "contact_atoms": 89, "contact_atoms_over_3.6_angstrom_from_the_semiconductors": 65, "structure_from_the_learned_potential": {"lattice_angstrom": [[4.154, 8.308, 0.0], [-8.308, 4.154, 0.0], [-1.992, 2.037, 39.503]], "species": ["Nb", "Nb", "Nb", "Nb", "Ga", "Ga", "Ga", "Ga", "Ga", "Ga", "Ga", "Ga", "Nb", "Nb", "Nb", "Nb", "Nb", "Nb", "Nb", "Nb", "Ga", "As", "As", "As", "As", "As", "As", "Ga", "In", "In", "In", "In", "As", "As", "As", "As", "As", "In", "Ga", "Ga", "Ga", "Ga", "Ga", "As", "As", "As", "As", "As", "In", "In", "In", "In", "In", "As", "As", "As", "As", "As", "Ga", "Ga", "Ga", "Ga", "Ga", "As", "As", "As", "As", "As", "In", "In", "In", "In", "In", "As", "As", "As", "As", "As", "Ga", "Ga", "Ga", "Ga", "Ga", "As", "As", "As", "As", "As", "In", "In", "In", "In", "In", "Ga", "Ga", "Ga", "As", "Nb", "As", "As", "As", "Nb", "Nb", "Nb", "Nb", "Nb", "Nb", "Nb", "Nb", "Ga", "Nb", "Ga", "Ga", "Ga", "Ga", "Ga", "Ga", "Ga", "Nb", "Nb", "Nb", "Nb", "Nb", "Nb", "Nb", "Nb", "Nb", "Nb", "Nb", "Nb", "Nb", "Nb", "Nb", "Ga", "Ga", "Ga", "Ga", "Ga", "Ga", "Ga", "Ga", "Nb", "Nb", "Nb", "Nb", "Nb", "Nb", "Nb", "Nb", "Nb", "Nb", "Nb", "Nb", "Ga", "Ga", "Ga", "Ga", "Ga", "Ga", "Ga", "Ga", "Nb", "Nb", "Nb", "Nb", "Nb", "Nb", "Nb", "Nb"], "cartesian_positions_angstrom": [[-2.205, 10.377, -15.623], [1.943, 8.303, -15.637], [-4.295, 6.228, -15.622], [-0.132, 4.154, -15.548], [-6.377, 4.664, -15.571], [-3.746, 2.082, -15.586], [-4.809, 10.384, -15.544], [-2.201, 7.777, -15.561], [-2.721, 4.195, -15.518], [-5.852, 8.282, -15.51], [-0.062, 6.718, -15.481], [-0.207, 1.584, -15.507], [-0.429, 8.743, -13.824], [-3.996, 12.069, -13.776], [-4.756, 3.742, -13.749], [-6.743, 6.594, -13.719], [-3.808, 8.674, -13.708], [-1.842, 5.855, -13.673], [-1.892, 2.483, -13.582], [1.64, 5.846, -13.536], [-4.294, 6.212, -12.913], [-0.126, 4.15, -12.737], [1.915, 8.351, -12.792], [-6.512, 4.233, -11.822], [-1.877, 8.368, -11.795], [-3.084, 4.217, -11.805], [-5.558, 8.111, -11.789], [-4.006, 10.399, -11.652], [1.548, 6.317, -10.599], [-1.946, 1.991, -10.588], [-2.151, 6.255, -10.219], [-6.27, 6.178, -10.029], [-4.296, 10.409, -8.931], [-3.827, 2.061, -8.608], [-0.125, 2.129, -8.67], [-0.081, 6.217, -8.604], [-4.146, 6.211, -8.572], [-1.774, 10.463, -10.004], [-4.111, 4.129, -7.221], [-4.179, 8.366, -7.368], [-0.023, -0.01, -7.389], [0.002, 4.153, -7.236], [0.009, 8.315, -7.245], [-6.256, 4.133, -5.977], [2.096, 4.165, -5.944], [2.105, 8.286, -5.94], [-2.053, 4.161, -5.887], [-2.105, 8.334, -5.964], [-2.077, 10.385, -4.323], [-6.231, 6.231, -4.323], [2.077, 6.231, -4.323], [-2.077, 2.077, -4.323], [-2.077, 6.231, -4.323], [-4.154, 2.077, -2.726], [-4.154, 6.231, -2.726], [-4.154, 10.385, -2.726], [-0.0, 2.077, -2.726], [-0.0, 6.231, -2.726], [-4.154, 4.154, -1.363], [-4.154, 8.308, -1.363], [0.0, 0.0, -1.363], [-0.0, 4.154, -1.363], [-0.0, 8.308, -1.363], [-6.231, 4.154, 0.0], [2.077, 4.154, 0.0], [2.077, 8.308, 0.0], [-2.077, 4.154, 0.0], [-2.077, 8.308, 0.0], [-2.077, 10.385, 1.597], [-6.231, 6.231, 1.597], [2.077, 6.231, 1.597], [-2.077, 2.077, 1.597], [-2.077, 6.231, 1.597], [-4.154, 2.077, 3.195], [-4.154, 6.231, 3.195], [-4.154, 10.385, 3.195], [-0.0, 2.077, 3.195], [-0.0, 6.231, 3.195], [-4.154, 4.154, 4.557], [-4.154, 8.308, 4.557], [0.0, 0.0, 4.557], [-0.0, 4.154, 4.557], [-0.0, 8.308, 4.557], [-6.243, 4.02, 5.937], [2.085, 4.131, 5.906], [2.081, 8.406, 5.946], [-2.105, 4.088, 5.976], [-2.057, 8.387, 5.957], [-1.513, 6.249, 7.31], [-6.714, 6.122, 7.316], [2.352, 6.29, 7.37], [-1.706, 10.377, 7.722], [-2.515, 2.065, 7.71], [-0.271, 2.7, 9.146], [-3.98, 9.756, 9.149], [0.392, 6.324, 9.231], [-4.808, 6.02, 9.298], [-6.251, 8.26, 9.361], [-0.037, 10.367, 10.146], [-2.029, 6.185, 10.185], [-4.198, 12.417, 10.203], [2.364, 6.477, 11.114], [-1.821, 1.662, 11.132], [-3.916, 7.868, 11.109], [-2.415, 10.707, 11.132], [-3.822, 4.471, 11.163], [-6.67, 5.902, 11.177], [-0.292, 4.445, 11.192], [-0.414, 7.992, 11.225], [-4.235, 9.829, 12.944], [-6.286, 8.258, 12.952], [-5.766, 4.089, 12.961], [-2.145, 3.597, 12.968], [1.537, 8.29, 12.975], [-2.126, 8.779, 12.98], [-4.706, 6.215, 12.992], [0.467, 6.171, 12.997], [-0.038, 2.52, 13.01], [-4.197, 12.405, 13.019], [-2.12, 6.188, 13.032], [-0.049, 10.343, 13.092], [-0.457, 7.948, 14.81], [-6.682, 5.866, 14.819], [-3.793, 4.424, 14.813], [2.446, 6.497, 14.808], [-2.455, 10.752, 14.807], [-0.371, 4.516, 14.814], [-1.816, 1.627, 14.826], [-3.895, 7.867, 14.815], [-2.124, 6.189, 16.639], [-4.202, 12.419, 16.64], [-0.047, 10.34, 16.657], [-6.279, 8.263, 16.637], [-5.768, 4.092, 16.64], [0.466, 6.168, 16.638], [-2.108, 8.778, 16.639], [-0.03, 2.545, 16.643], [-2.142, 3.6, 16.648], [-4.221, 9.832, 16.648], [1.519, 8.274, 16.642], [-4.712, 6.204, 16.643], [-0.453, 7.943, 18.469], [-6.688, 5.871, 18.474], [-3.8, 4.428, 18.472], [2.435, 6.5, 18.476], [-2.442, 10.752, 18.473], [-0.363, 4.519, 18.47], [-1.807, 1.622, 18.473], [-3.884, 7.86, 18.468], [-2.124, 6.188, 20.286], [-4.201, 12.419, 20.288], [-0.047, 10.343, 20.285], [-6.279, 8.266, 20.297], [-5.767, 4.097, 20.307], [0.462, 6.165, 20.302], [-2.105, 8.774, 20.292], [-0.034, 2.549, 20.304], [-2.141, 3.6, 20.292], [-4.217, 9.827, 20.306], [1.517, 8.278, 20.304], [-4.712, 6.213, 20.294], [-0.464, 7.935, 22.128], [-6.68, 5.887, 22.126], [-3.782, 4.45, 22.116], [2.431, 6.495, 22.136], [-2.426, 10.731, 22.128], [-0.385, 4.532, 22.145], [-1.83, 1.638, 22.129], [-3.864, 7.849, 22.137]]}, "structure_relaxed_in_r2scan": {"lattice_angstrom": [[4.154, 8.308, 0.0], [-8.308, 4.154, 0.0], [-2.026, 2.01, 39.581]], "species": ["Nb", "Nb", "Nb", "Nb", "Ga", "Ga", "Ga", "Ga", "Ga", "Ga", "Ga", "Ga", "Nb", "Nb", "Nb", "Nb", "Nb", "Nb", "Nb", "Nb", "Ga", "As", "As", "As", "As", "As", "As", "Ga", "In", "In", "In", "In", "As", "As", "As", "As", "As", "In", "Ga", "Ga", "Ga", "Ga", "Ga", "As", "As", "As", "As", "As", "In", "In", "In", "In", "In", "As", "As", "As", "As", "As", "Ga", "Ga", "Ga", "Ga", "Ga", "As", "As", "As", "As", "As", "In", "In", "In", "In", "In", "As", "As", "As", "As", "As", "Ga", "Ga", "Ga", "Ga", "Ga", "As", "As", "As", "As", "As", "In", "In", "In", "In", "In", "Ga", "Ga", "Ga", "As", "Nb", "As", "As", "As", "Nb", "Nb", "Nb", "Nb", "Nb", "Nb", "Nb", "Nb", "Ga", "Nb", "Ga", "Ga", "Ga", "Ga", "Ga", "Ga", "Ga", "Nb", "Nb", "Nb", "Nb", "Nb", "Nb", "Nb", "Nb", "Nb", "Nb", "Nb", "Nb", "Nb", "Nb", "Nb", "Ga", "Ga", "Ga", "Ga", "Ga", "Ga", "Ga", "Ga", "Nb", "Nb", "Nb", "Nb", "Nb", "Nb", "Nb", "Nb", "Nb", "Nb", "Nb", "Nb", "Ga", "Ga", "Ga", "Ga", "Ga", "Ga", "Ga", "Ga", "Nb", "Nb", "Nb", "Nb", "Nb", "Nb", "Nb", "Nb"], "cartesian_positions_angstrom": [[-2.188, 10.4, -15.587], [1.963, 8.324, -15.748], [-4.268, 6.246, -15.675], [-0.111, 4.169, -15.624], [-6.331, 4.696, -15.612], [-3.748, 2.101, -15.61], [-4.783, 10.395, -15.601], [-2.204, 7.795, -15.602], [-2.695, 4.212, -15.583], [-5.833, 8.287, -15.594], [-0.087, 6.737, -15.561], [-0.142, 1.603, -15.576], [-0.402, 8.715, -13.823], [-3.972, 12.105, -13.836], [-4.666, 3.844, -13.77], [-6.689, 6.677, -13.714], [-3.865, 8.639, -13.758], [-1.848, 5.817, -13.684], [-1.816, 2.449, -13.718], [1.594, 5.88, -13.717], [-4.274, 6.239, -12.819], [-0.111, 4.165, -12.771], [1.967, 8.319, -12.902], [-6.644, 4.599, -11.903], [-1.874, 7.919, -11.89], [-3.052, 3.788, -11.754], [-5.481, 8.673, -11.753], [-2.206, 10.411, -12.694], [2.006, 6.834, -10.267], [-2.094, 1.486, -10.289], [-2.092, 5.84, -10.233], [-6.318, 6.616, -10.179], [-4.264, 10.398, -8.627], [-4.12, 2.054, -8.629], [-0.091, 2.139, -8.652], [-0.016, 6.165, -8.671], [-4.188, 6.23, -8.677], [-2.114, 10.377, -10.088], [-4.194, 4.155, -7.29], [-4.18, 8.305, -7.287], [0.002, 0.021, -7.287], [-0.037, 4.158, -7.244], [-0.071, 8.275, -7.291], [-6.248, 4.156, -5.915], [2.058, 4.145, -5.916], [2.048, 8.306, -5.942], [-2.119, 4.164, -5.913], [-2.117, 8.305, -5.913], [-2.077, 10.385, -4.323], [-6.231, 6.231, -4.323], [2.077, 6.231, -4.323], [-2.077, 2.077, -4.323], [-2.077, 6.231, -4.323], [-4.154, 2.077, -2.726], [-4.154, 6.231, -2.726], [-4.154, 10.385, -2.726], [0.0, 2.077, -2.726], [0.0, 6.231, -2.726], [-4.154, 4.154, -1.363], [-4.154, 8.308, -1.363], [0.0, 0.0, -1.363], [0.0, 4.154, -1.363], [0.0, 8.308, -1.363], [-6.231, 4.154, 0.0], [2.077, 4.154, 0.0], [2.077, 8.308, 0.0], [-2.077, 4.154, 0.0], [-2.077, 8.308, 0.0], [-2.077, 10.385, 1.597], [-6.231, 6.231, 1.597], [2.077, 6.231, 1.597], [-2.077, 2.077, 1.597], [-2.077, 6.231, 1.597], [-4.154, 2.077, 3.195], [-4.154, 6.231, 3.195], [-4.154, 10.385, 3.195], [0.0, 2.077, 3.195], [0.0, 6.231, 3.195], [-4.154, 4.154, 4.557], [-4.154, 8.308, 4.557], [0.0, 0.0, 4.557], [0.0, 4.154, 4.557], [0.0, 8.308, 4.557], [-6.255, 4.058, 5.919], [2.096, 4.189, 5.914], [2.097, 8.42, 5.943], [-2.092, 4.107, 5.962], [-2.07, 8.411, 5.928], [-1.47, 6.282, 7.285], [-6.818, 6.17, 7.272], [2.473, 6.34, 7.431], [-1.559, 10.405, 7.677], [-2.642, 2.09, 7.694], [-0.318, 2.731, 9.11], [-3.843, 9.664, 9.113], [0.378, 6.238, 9.205], [-4.9, 5.965, 9.315], [-6.205, 8.254, 9.356], [-0.058, 10.348, 10.283], [-2.062, 6.165, 10.254], [-4.209, 12.419, 10.214], [2.387, 6.443, 11.078], [-1.814, 1.669, 11.114], [-3.939, 7.819, 11.123], [-2.449, 10.735, 11.16], [-3.827, 4.465, 11.163], [-6.704, 5.906, 11.204], [-0.311, 4.436, 11.213], [-0.458, 7.964, 11.215], [-4.254, 9.812, 12.949], [-6.301, 8.24, 12.962], [-5.78, 4.088, 12.983], [-2.162, 3.591, 12.986], [1.527, 8.274, 12.953], [-2.147, 8.766, 12.987], [-4.72, 6.2, 13.026], [0.464, 6.164, 12.999], [-0.063, 2.516, 13.037], [-4.212, 12.395, 13.064], [-2.13, 6.179, 13.084], [-0.064, 10.327, 13.125], [-0.475, 7.949, 14.824], [-6.706, 5.865, 14.834], [-3.801, 4.408, 14.834], [2.442, 6.484, 14.816], [-2.458, 10.747, 14.824], [-0.374, 4.516, 14.828], [-1.841, 1.596, 14.835], [-3.911, 7.852, 14.835], [-2.139, 6.18, 16.652], [-4.217, 12.408, 16.656], [-0.062, 10.329, 16.669], [-6.293, 8.256, 16.67], [-5.783, 4.086, 16.661], [0.452, 6.16, 16.658], [-2.125, 8.766, 16.658], [-0.048, 2.535, 16.662], [-2.152, 3.59, 16.662], [-4.232, 9.822, 16.664], [1.506, 8.263, 16.664], [-4.728, 6.196, 16.667], [-0.481, 7.943, 18.486], [-6.712, 5.871, 18.489], [-3.797, 4.414, 18.488], [2.436, 6.487, 18.49], [-2.447, 10.751, 18.49], [-0.373, 4.518, 18.49], [-1.83, 1.604, 18.491], [-3.905, 7.843, 18.491], [-2.138, 6.178, 20.312], [-4.216, 12.41, 20.35], [-0.062, 10.334, 20.317], [-6.293, 8.257, 20.315], [-5.782, 4.088, 20.315], [0.453, 6.162, 20.313], [-2.12, 8.766, 20.319], [-0.048, 2.538, 20.315], [-2.155, 3.589, 20.317], [-4.228, 9.82, 20.317], [1.503, 8.27, 20.316], [-4.73, 6.198, 20.313], [-0.485, 7.932, 22.151], [-6.703, 5.874, 22.149], [-3.792, 4.431, 22.145], [2.429, 6.484, 22.149], [-2.442, 10.75, 22.157], [-0.376, 4.526, 22.144], [-1.836, 1.606, 22.155], [-3.898, 7.834, 22.148]]}}], "notes_on_the_results": {"notes": ["at electron barriers under 0.17 eV the Fermi level is inside r²SCAN's own conduction band, whose electrons may hold the barrier up", "the search could add or remove atoms at the chemical potentials given, as if from a reservoir, and the interface energy includes what that gained; had the two crystals been their only source, with pure elements left over or the alloy's proportions shifted, the same cells would give 0.81 J/m², or less if those elements reacted in turn", "along (001) this ordered alloy is a stack of pure planes, and the search tried only three of each face's four endings, so which parent compound's layer meets the contact, and a surplus of up to a plane, may come from that limit or from only a slight preference", "the calculated gap is 0.2 to 0.4 eV narrower than the measured one"]}, "run_times": ["structure search with the learned potential PET-MAD, 2 runs (169 to 187 atoms): 904 to 1,006 s each on 16 vCPUs (AMD EPYC).", "r²SCAN relaxation of a contact's cell in our DFT code (169 atoms): 226 s on 32 vCPUs (AMD EPYC).", "r²SCAN single point of a contact's cell in our DFT code (169 atoms): 436 s on 32 vCPUs (Intel Xeon).", "r²SCAN single point of the bulk semiconductor in our DFT code (4 atoms): 7 s on 16 vCPUs (Intel Xeon).", "r²SCAN single points of the bulk references in our DFT code, 6 runs (1 to 10 atoms): 4 to 9 s each on 8 vCPUs (AMD EPYC, Intel Xeon)."]}